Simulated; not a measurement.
{"formula": "Ti4AuAlC2", "space_group": "P-6m2", "property": "plasma frequency and Fermi velocity", "method": {"name": "r²SCAN", "program": "The DFT code and BoltzTraP2 26.3.1", "known_error": "In our tests on 28 metals, its plasma frequencies missed the measured ones by 13% in the median and were mostly too high, most of all in the magnets Fe and FeSn, at 1.7 and 2.6 times the measured."}, "notes": ["BoltzTraP2 interpolated the bands from 364 irreducible k-points. The sums over the Fermi surface are at 300 K, without spin–orbit coupling. The plasma frequency is Drude's, unscreened. All electrons are taken to have one mean free path λ, which isn't calculated. Correlations that make electrons heavier are left out.", "These are the figures of the magnetic order that is given, and can change much with that order."], "caution": "The crystal's structure or ground state is in some doubt; see the notes after the results.", "values": {"plasma_frequency_eV": 3.27, "rms_fermi_velocity_1e5_m_per_s": 3.22, "resistivity_times_mean_free_path_1e-16_ohm_m2": 16.1, "lowest_plasma_frequency_eV": 2.53, "highest_plasma_frequency_eV": 3.59, "resistivity_times_mean_free_path_along_best_axis_1e-16_ohm_m2": 13.7, "resistivity_times_mean_free_path_along_worst_axis_1e-16_ohm_m2": 24.3, "spin_polarisation_of_current_percent": 6}, "structure": {"cell": {"a": 3.057, "c": 13.689}, "sites": [["Ti", "2g", 0, 0, 0.3338], ["Ti", "2h", "1/3", "2/3", 0.1649], ["Au", "1a", 0, 0, 0], ["Al", "1d", "1/3", "2/3", 0.5], ["C", "2i", "2/3", "1/3", 0.2492]], "relaxed_in": "r²SCAN", "starting_structure": "a calculated one from the Open Quantum Materials Database"}, "ground_state": {"method": "r²SCAN", "program": "dft", "energy_above_hull_meV_per_atom": 30, "magnetic_order": "ferromagnetic", "kind_of_order_is_decided_in_this_method": false}, "notes_on_the_results": {"notes": ["The plasma frequency is 3.59 eV in the ab plane and 2.53 along c, with a root mean square of 3.27.", "The resistivity times λ is 13.7 × 10⁻¹⁶ Ω m² in the ab plane and 24.3 along c, with a harmonic mean of 16.1.", "The mean plasma frequency is 2.38 eV for the majority spin and 2.24 eV for the minority spin, which add in squares. In these sums the two spins have 0.23 and 0.32 states per eV and atom, with root-mean-square velocities of 3.63 and 2.88 × 10⁵ m/s. With one relaxation time, the current's spin polarisation is 6%, in favour of the majority spin.", "The remaining notes are on the crystal's structure and ground state.", "The magnetic order is undecided, since the lowest states are too close to rank with confidence. DFT often gives a metal weak moments that the real one lacks, so this one's may not be real."]}, "run_times": {"this_property": ["r²SCAN single point with band energies, 5 runs (8 atoms, 1,024 k-points, spin-polarised): from 14 s (bands at 81 k-points) to 25 s (bands at 320 k-points) on 16 vCPUs (AMD EPYC), summing to 1.7 min.", "BoltzTraP2, band interpolation and Boltzmann transport, 3 runs (8 atoms, 9 bands): from 6 s (144 irreducible k-points) to 7 s (364 irreducible k-points) on 4 vCPUs (Intel Xeon), summing to 20 s.", "Together these used 28 vCPU-minutes."]}}